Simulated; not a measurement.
{"formula": "Ni2O(SO4)", "space_group": "C2/m", "property": "phonon spectrum", "method": {"name": "harmonic phonons by finite displacements in r²SCAN+U", "program": "The DFT code for the forces and phonopy 4.13 for the interpolation, with our own scripts for the force constants and sums", "known_error": "In our tests of r²SCAN on magnetic insulators, mostly with a U, the highest optical frequency at Γ, without any longitudinal shift, was typically 1% from the measured one and at worst 35% (17 crystals), and the entropy, which lacks the spins' part, up to 22% too low (4)."}, "notes": ["The force constants are from frozen waves at 6 distinct wavevectors, on a superlattice that is at least 11 Å across.", "The LO–TO splitting is from Born charges and ε∞ found by perturbation theory with PBEsol+U, on the crystal as relaxed in PBEsol+U, with a U of 6.2 eV on Ni, so the longitudinal modes and the highest frequency are less sure than the rest.", "The optical frequencies at Γ are without the shift of the longitudinal modes.", "The sums over the modes are given whether or not the crystal survives to each temperature, and leave out anharmonicity, thermal expansion and the spins' part.", "An instability between the calculated wavevectors could be missed, as could a weak one to a uniform strain.", "The Debye temperature is that of a Debye spectrum with the same mean frequency, and can lie far from the usual one, which rests on the sound waves.", "The dispersion's lines are in the reciprocal axes of the conventional cell, and run from Γ up to the wave that doubles the primitive cell. A point with * is interpolated, which is least sure for the lowest branches, and can make a real mode imaginary. At ζ = 0 the longitudinal modes have their shift for that direction.", "Wavevectors q are in the reciprocal axes of the conventional cell.", "The remaining notes are on the crystal's structure and ground state.", "In our tests on oxides of divalent Mn or Ni, the gap in r²SCAN with a U was mostly too narrow, by up to 1.8 eV.", "r²SCAN+U can choose the wrong magnetic order, or give one to a crystal that really has none."], "values": {"has_imaginary_modes": false, "highest_frequency_cm-1": 1301, "optical_frequencies_at_gamma_cm-1": [87, 94, 123, 124, 131, 131, 139, 148, 158, 170, 172, 176, 193, 203, 232, 239, 253, 273, 324, 328, 354, 421, 427, 448, 467, 468, 486, 557, 587, 600, 610, 622, 629, 632, 636, 644, 656, 984, 992, 1032, 1036, 1046, 1057, 1214, 1216], "highest_longitudinal_frequency_at_gamma_cm-1": 1298, "frequencies_at_zone_boundary_cm-1": {"q = (1, 0, 0)": [39, 40, 108, 109, 109, 114, 117, 137, 140, 144, 146, 158, 164, 183, 184, 194, 206, 215, 229, 250, 276, 326, 327, 353, 416, 426, 445, 469, 479, 486, 583, 586, 600, 605, 614, 616, 627, 640, 644, 690, 985, 986, 1024, 1048, 1071, 1113, 1206, 1226], "q = (0, 0, 1/2)": [46, 51, 90, 90, 100, 107, 119, 122, 141, 147, 158, 167, 167, 170, 180, 180, 181, 222, 232, 254, 312, 324, 326, 356, 418, 431, 448, 464, 472, 503, 556, 595, 596, 615, 617, 630, 630, 639, 655, 657, 991, 991, 1031, 1037, 1048, 1057, 1209, 1301], "q = (1, 0, 1/2)": [52, 94, 102, 103, 107, 110, 123, 131, 134, 135, 142, 157, 176, 186, 188, 193, 210, 214, 229, 255, 258, 326, 327, 352, 417, 423, 449, 461, 482, 485, 586, 590, 597, 605, 608, 613, 630, 640, 642, 698, 984, 987, 1031, 1040, 1059, 1127, 1209, 1212], "q = (1/2, 1/2, 0)": [76, 80, 95, 111, 113, 118, 120, 130, 152, 154, 156, 159, 164, 170, 175, 205, 228, 233, 243, 254, 288, 296, 306, 323, 420, 434, 460, 461, 476, 487, 585, 596, 601, 610, 615, 623, 635, 642, 647, 669, 983, 985, 1040, 1048, 1055, 1108, 1219, 1222], "q = (1/2, 1/2, 1/2)": [86, 92, 99, 105, 111, 119, 129, 131, 142, 143, 158, 163, 167, 175, 179, 208, 212, 239, 242, 247, 291, 301, 308, 323, 422, 432, 460, 461, 472, 483, 591, 592, 601, 612, 614, 622, 632, 641, 648, 670, 985, 985, 1038, 1049, 1072, 1100, 1219, 1219]}, "dispersion_cm-1": {"(ζ, 0, 0)": {"ζ = 0": [0, 0, 0, 87, 94, 123, 124, 131, 132, 139, 148, 170, 170, 173, 176, 193, 214, 232, 239, 273, 274, 324, 328, 355, 421, 427, 448, 467, 469, 517, 557, 587, 600, 610, 622, 629, 632, 638, 656, 659, 985, 992, 1032, 1036, 1046, 1089, 1214, 1259], "ζ = 1/2*": [58, 67, 80, 94, 107, 115, 121, 123, 127, 136, 153, 154, 175, 177, 188, 188, 192, 225, 228, 260, 288, 325, 327, 354, 418, 427, 451, 463, 477, 501, 570, 583, 602, 606, 615, 622, 632, 639, 644, 680, 983, 989, 1028, 1041, 1059, 1096, 1210, 1248], "ζ = 1": [39, 40, 108, 109, 109, 114, 117, 137, 140, 144, 146, 158, 164, 183, 184, 194, 206, 215, 229, 250, 276, 326, 327, 353, 416, 426, 445, 469, 479, 486, 583, 586, 600, 605, 614, 616, 627, 640, 644, 690, 985, 986, 1024, 1048, 1071, 1113, 1206, 1226]}, "(0, ζ, 0)": {"ζ = 0": [0, 0, 0, 94, 97, 123, 124, 131, 131, 140, 148, 158, 170, 172, 191, 193, 203, 239, 243, 253, 273, 324, 353, 354, 421, 429, 448, 467, 468, 486, 557, 587, 600, 611, 622, 632, 636, 644, 656, 667, 984, 992, 1036, 1046, 1057, 1124, 1214, 1216], "ζ = 1/2*": [61, 76, 89, 101, 113, 125, 126, 140, 143, 153, 154, 168, 170, 174, 177, 208, 224, 226, 239, 253, 296, 299, 305, 324, 419, 433, 460, 461, 471, 485, 585, 596, 598, 607, 619, 626, 630, 646, 649, 670, 984, 986, 1040, 1047, 1083, 1101, 1210, 1215], "ζ = 1": [39, 40, 108, 109, 109, 114, 117, 137, 140, 144, 146, 158, 164, 183, 184, 194, 206, 215, 229, 250, 276, 326, 327, 353, 416, 426, 445, 469, 479, 486, 583, 586, 600, 605, 614, 616, 627, 640, 644, 690, 985, 986, 1024, 1048, 1071, 1113, 1206, 1226]}, "(0, 0, ζ)": {"ζ = 0": [0, 0, 0, 87, 94, 123, 124, 131, 136, 139, 148, 159, 170, 172, 176, 193, 211, 232, 239, 273, 279, 324, 328, 354, 421, 427, 448, 467, 468, 510, 557, 590, 600, 610, 622, 629, 632, 637, 656, 656, 990, 992, 1032, 1036, 1046, 1059, 1214, 1298], "ζ = 1/4*": [30, 31, 72, 87, 95, 116, 126, 129, 131, 139, 148, 158, 169, 173, 181, 184, 203, 232, 237, 252, 301, 324, 327, 355, 419, 429, 448, 464, 471, 507, 557, 591, 599, 613, 620, 629, 631, 638, 655, 656, 990, 992, 1031, 1036, 1047, 1058, 1211, 1300], "ζ = 1/2": [46, 51, 90, 90, 100, 107, 119, 122, 141, 147, 158, 167, 167, 170, 180, 180, 181, 222, 232, 254, 312, 324, 326, 356, 418, 431, 448, 464, 472, 503, 556, 595, 596, 615, 617, 630, 630, 639, 655, 657, 991, 991, 1031, 1037, 1048, 1057, 1209, 1301]}}, "density_of_states": {"bin_width_cm-1": 100, "percent_of_modes": [7, 26, 11, 6, 12, 5, 16, 0, 0, 4, 7, 1, 4, 0]}, "mean_frequency_cm-1": 456, "mean_frequency_by_element_cm-1": {"Ni": 213, "S": 684, "O": 508}, "debye_temperature_of_the_mean_frequency_K": 876, "widest_gap_cm-1": 284, "branch_groups": [{"branches": 24, "range_cm-1": [0, 356], "kinetic_energy_percent": {"Ni": 47, "O": 45}}, {"branches": 2, "range_cm-1": [416, 435], "kinetic_energy_percent": {"O": 99}}, {"branches": 4, "range_cm-1": [445, 523], "kinetic_energy_percent": {"O": 92}}, {"branches": 10, "range_cm-1": [556, 698], "kinetic_energy_percent": {"O": 81, "S": 14}}, {"branches": 2, "range_cm-1": [982, 992], "kinetic_energy_percent": {"O": 96}}, {"branches": 4, "range_cm-1": [1024, 1131], "kinetic_energy_percent": {"O": 56, "S": 43}}, {"branches": 2, "range_cm-1": [1206, 1301], "kinetic_energy_percent": {"O": 60, "S": 40}}], "zero_point_energy_meV_per_atom": 84.9, "vibrational_free_energy_meV_per_atom": {"50 K": 85, "100 K": 83, "200 K": 74, "298 K": 58, "600 K": -23, "1000 K": -182}, "vibrational_entropy_J_per_K_mol_atoms": {"50 K": 1.4, "100 K": 5.1, "200 K": 12.4, "298 K": 18.4, "600 K": 32.2, "1000 K": 43.8}, "isochoric_heat_capacity_J_per_K_mol_atoms": {"50 K": 3.2, "100 K": 7.8, "200 K": 13.4, "298 K": 16.9, "600 K": 21.8, "1000 K": 23.7}, "isochoric_specific_heat_at_298_K_J_per_g_K": 0.591, "mean_on_site_force_constant_N_per_m": {"Ni": 213, "S": 1207, "O": 343}, "rms_displacement_along_one_axis_at_298_K_Å": {"Ni": 0.088, "S": 0.079, "O": 0.108}, "rms_displacement_along_one_axis_at_0_K_Å": {"Ni": 0.043, "S": 0.041, "O": 0.061}, "rms_displacement_by_axis_at_298_K_Å": {"Ni": {"a": 0.089, "b": 0.085, "c": 0.097}, "S": {"a": 0.085, "b": 0.077, "c": 0.084}, "O": {"a": 0.111, "b": 0.101, "c": 0.118}}}, "structure": {"cell": {"a": 9.382, "b": 6.318, "c": 7.553, "beta": 119.96}, "sites": [["Ni", "4e", 0.25, 0.25, 0], ["Ni", "4i", 0.0617, 0, 0.217], ["S", "4i", 0.386, 0, 0.7012], ["O", "4i", 0.1545, 0, 0.0391], ["O", "4i", 0.2799, 0, 0.4807], ["O", "4i", 0.2894, 0, 0.8085], ["O", "8j", -0.0044, 0.3103, 0.7651]], "relaxed_in": "r²SCAN+U (U = 2.4 eV on Ni)", "starting_structure": "a calculated one from the Open Quantum Materials Database"}, "ground_state": {"method": "r²SCAN+U", "program": "dft", "energy_above_hull_meV_per_atom": 68, "magnetic_order": "antiferromagnetic"}, "notes_on_the_results": {"notes": ["The zone's boundary is listed only where a wave doubles the cell. The softest mode there has 49% of its kinetic energy on Ni and 44% on O. O moves furthest.", "The forces are those of its calculated antiferromagnetic order at 0 K."]}, "run_times": {"this_property": ["r²SCAN+U single point, 130 runs (spin-polarised): from 16 s (32 atoms, 48 k-points) to 65 s (64 atoms, 24 k-points) on 16 vCPUs (AMD EPYC), summing to 92 min.", "PBEsol+U single point (32 atoms, 30 k-points, spin-polarised): 32 s on 4 vCPUs (AMD EPYC).", "PBEsol+U single point (32 atoms, 96 k-points, spin-polarised): 20 s on 16 vCPUs (AMD EPYC).", "PBEsol+U relaxation (32 atoms, 30 k-points, spin-polarised, 6 steps): 23 s on 16 vCPUs (AMD EPYC).", "PBEsol+U single point with band energies, 2 runs (32 atoms, 96 k-points, spin-polarised): 29 s (bands at 21 k-points) and 39 s (bands at 73 k-points) on 16 vCPUs (AMD EPYC).", "PBEsol+U DFPT permittivity and Born charges with their ground state (32 atoms, 42 k-points, further k-points of its own for the field's response, spin-polarised): 89 s on 16 vCPUs (AMD EPYC).", "phonopy, phonon spectrum and thermal properties from given force constants (16 atoms): 9 s on 4 vCPUs (AMD EPYC).", "phonopy, phonon density of states from given force constants (16 atoms): 5 s on 4 vCPUs (AMD EPYC).", "phonopy, phonon dispersion from given force constants (16 atoms): 2 s on 4 vCPUs (AMD EPYC).", "Together these used 25 vCPU-hours."]}}